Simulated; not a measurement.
{"material": "amorphous C₅₁H₄₉ at 2.168 g/cm³", "nominal_atomic_percent": {"C": 51.0, "H": 49.0}, "how_its_cells_were_made": "Learned potentials (NEPs) cooled 6 melts of about 151 atoms (starting temperature 4000 K) at 8.8 to 35 K/ps, at the stated density. Of several coolings of each, the amorphous one of lowest energy was annealed by the learned potential PET-MAD. The amorphous ones were 6 from NEP89. VASP, in r²SCAN+rVV10 without spin, then relaxed each glass's atoms at 0 K. Springs hindered gas molecules from forming while it was hot. The density is an input. So fast a quench leaves far more dangling bonds than a real film has, and the composition may really crystallise or unmix.", "cell": "Number 2 of 6. One cell's values scatter about the glass's.", "atoms_in_the_cell": {"C": 77, "H": 74}, "structure": {"method": "A learned potential's quench, last relaxed in r²SCAN+rVV10 by our DFT code.", "cubic_cell_side_angstrom": 9.148, "positions_angstrom": {"C": [[7.15, 4.23, 3.26], [0.62, 8.96, 2.11], [2.14, 6.55, 8.31], [5.73, 7.15, 5.91], [0.27, 3.53, 3.85], [7.14, 6.44, 0.05], [2.29, 4.55, 2.3], [4.42, 8.87, 7.86], [5.76, 0.34, 0.67], [3.58, 6.7, 8.71], [8.07, 2.96, 3.49], [6.9, 5.28, 8.19], [5.76, 2.78, 1.8], [1.17, 1.74, 0.03], [0.55, 9.14, 5.48], [1.89, 8.27, 1.61], [8.56, 6.95, 0.23], [4.26, 1.48, 6.0], [8.13, 4.2, 6.03], [0.35, 1.34, 8.05], [8.2, 2.78, 6.48], [8.43, 1.89, 2.47], [0.32, 5.75, 4.44], [2.37, 7.75, 4.02], [8.04, 5.23, 7.17], [1.51, 2.89, 6.6], [6.26, 6.42, 4.75], [6.77, 6.05, 1.48], [6.78, 3.64, 1.07], [0.19, 4.44, 5.09], [5.11, 1.71, 1.0], [0.34, 6.94, 5.26], [5.02, 3.68, 6.94], [3.82, 5.71, 0.65], [7.71, 0.31, 7.02], [4.79, 3.75, 2.5], [3.93, 2.95, 6.32], [1.51, 5.46, 0.02], [2.38, 8.72, 0.23], [6.51, 3.96, 8.79], [2.82, 2.91, 7.36], [5.76, 1.26, 5.91], [0.07, 8.09, 3.18], [0.26, 2.32, 7.15], [2.61, 4.81, 0.84], [6.15, 0.54, 4.66], [3.91, 5.72, 4.73], [0.82, 4.07, 2.44], [3.79, 8.19, 9.07], [0.25, 5.79, 0.73], [7.86, 8.55, 3.49], [5.65, 4.24, 3.64], [6.43, 0.69, 7.13], [5.21, 5.67, 3.99], [2.88, 8.35, 2.74], [7.51, 0.02, 4.61], [1.55, 7.94, 8.34], [0.92, 8.09, 4.45], [7.6, 3.04, 0.03], [3.29, 3.47, 2.77], [2.47, 1.1, 0.15], [8.96, 4.94, 1.68], [0.04, 7.89, 8.32], [4.32, 8.28, 2.33], [3.63, 1.1, 4.71], [5.55, 0.64, 8.31], [8.38, 0.18, 5.73], [5.4, 3.27, 8.14], [3.58, 0.7, 7.12], [0.61, 1.18, 2.77], [7.44, 4.76, 1.89], [4.8, 2.01, 8.68], [8.56, 0.17, 8.22], [1.38, 4.23, 5.96], [3.0, 6.89, 4.84], [4.7, 8.48, 1.06], [3.33, 1.72, 8.19]], "H": [[0.86, 6.82, 6.2], [6.49, 7.71, 6.43], [4.12, 1.54, 3.85], [0.87, 3.16, 1.86], [8.5, 2.33, 1.51], [8.04, 2.17, 5.62], [2.58, 1.37, 4.67], [6.8, 7.07, 4.09], [7.19, 4.21, 5.5], [7.66, 1.15, 2.38], [2.86, 1.38, 1.11], [1.61, 7.22, 1.5], [6.75, 0.16, 1.09], [0.71, 1.04, 3.84], [8.97, 7.46, 7.37], [3.0, 2.58, 2.23], [2.44, 5.51, 2.8], [6.18, 2.25, 5.81], [1.81, 8.34, 7.38], [7.56, 4.92, 3.95], [7.37, 2.61, 7.12], [6.5, 7.28, 8.89], [1.31, 2.81, 0.03], [0.55, 1.53, 0.87], [2.49, 6.79, 5.78], [4.02, 6.24, 1.57], [5.52, 3.58, 4.5], [5.48, 8.86, 4.5], [5.99, 1.2, 3.8], [1.26, 0.18, 6.25], [7.0, 5.76, 5.16], [4.77, 4.57, 1.83], [1.47, 1.77, 2.48], [7.04, 6.85, 2.15], [5.51, 4.48, 6.43], [2.85, 0.27, 2.98], [2.25, 4.42, 5.36], [5.04, 6.21, 3.07], [4.68, 5.13, 0.36], [2.68, 0.29, 6.71], [5.71, 5.96, 1.55], [3.62, 3.43, 5.41], [4.92, 7.81, 5.63], [8.6, 3.43, 9.07], [5.29, 6.45, 6.6], [5.02, 8.56, 3.09], [8.96, 5.19, 7.72], [0.95, 2.74, 4.12], [8.69, 5.88, 3.71], [9.06, 9.01, 1.3], [7.47, 2.0, 8.95], [8.44, 7.57, 1.1], [3.68, 0.03, 4.65], [7.95, 0.31, 9.11], [0.06, 7.09, 2.77], [8.48, 7.22, 5.5], [4.24, 1.48, 1.59], [6.01, 5.6, 7.68], [7.62, 2.44, 4.32], [7.14, 8.5, 2.69], [8.01, 6.2, 6.72], [4.23, 6.45, 7.88], [2.12, 6.21, 7.29], [1.39, 4.98, 6.73], [1.23, 5.72, 3.88], [2.85, 3.84, 0.43], [6.24, 2.24, 2.59], [3.27, 4.98, 4.26], [1.65, 2.18, 5.77], [2.85, 3.84, 7.91], [3.11, 3.23, 3.81], [1.19, 4.67, 8.48], [4.03, 5.36, 5.74], [4.81, 8.1, 7.25]]}}, "density": {"method": "It's an input.", "g_per_cm3": 2.17}, "pressure": {"method": "The static pressure at that density, in r²SCAN+rVV10 by our DFT code.", "known_error": "It was within 1.5 GPa of VASP's in 19 films. It depends on the quench, and isn't a prediction of a deposited film's stress.", "caution": "Some of these results are doubtful; see the notes after them.", "gpa": 21.4, "notes_on_the_results": {"caution": ["At this density the quenched network is strongly compressed, so the values below aren't those of a film that is free of stress."]}}, "thermal_conductivity": {"method": "Calculated by the harmonic theory of Allen and Feldman, in r²SCAN+rVV10 without spin, by our plane-wave PAW DFT code. That relaxed the cell's atoms again at its volume, to 0.003 eV/Å, and found its force constants by perturbation theory, at 500 eV and the k-point (¼, ¼, ¼). They were interpolated to 4×4×4 wavevectors, with the long-ranged forces of the Born charges. A mode's diffusivity sums its couplings to the others by the heat flux, and we gave that sum's delta function a Gaussian's standard deviation of 2.6 meV, which is four spacings of the lower half of the modes. The modes have Bose–Einstein statistics, and the structure is frozen at every temperature. Anharmonicity, the long free paths of sound waves, any electrons' heat and a film's interfaces are left out.", "known_error": "It failed its check, and can read far too low. For 17 films of silicon nitride, silicon and carbon at room temperature, it gave a median 0.7 of the measured value, and 0.4 to 1.0 for eight in ten. It told them apart no better than one constant does. Hydrogenated silicon came out at a third of the measured value, and a bulk diamond-like carbon at under a tenth. Three carbon films read 0.8 to 1.5 at room temperature, and 0.4 to 0.9 at 100 K.", "cautions": ["Some of these results are doubtful; see the notes after them."], "at_300_k_w_per_m_k": 1.21, "along_x_y_and_z_at_300_k_w_per_m_k": [1.37, 1.08, 1.17], "by_temperature_w_per_m_k": {"100 K": 0.361, "150 K": 0.615, "200 K": 0.842, "250 K": 1.04, "300 K": 1.21, "400 K": 1.47, "500 K": 1.67, "600 K": 1.8}, "notes_on_the_results": {"cautions": ["In this cell, halving or doubling the Gaussian changes the value at 100 K by 23%."]}}, "dielectric_response": {"method": "Perturbation theory in r²SCAN+rVV10 by our DFT code, on a shifted 2×2×2 mesh, with the ions' part from the harmonic modes at Γ. One soft mode can dominate that part in a cell.", "known_error": "These weren't checked against measurements, and defect levels in a quenched cell's gap can inflate them. In 16 cells the electronic constant was a median 7% above that of a method in VASP, and the static one 11%.", "electronic_dielectric_constant": 4.44, "static_dielectric_constant": 4.58, "mean_born_charges_e": {"C": -0.03, "H": 0.03}}, "run_times": ["r²SCAN+rVV10 relaxation, perturbation theory with a field and Allen–Feldman sums in our DFT code (151 atoms): 571 s on 16 vCPUs (AMD EPYC)."]}